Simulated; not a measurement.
{"material": "AlN with In on 16.7% of the cation sites, as a (0001) film at +2% biaxial strain", "series": ["AlN with 8 X on cation sites, in a cell of 48 formula units, as a film at +2% strain: the element X changes", "AlN with n In on cation sites, in a cell of 48 formula units, as a film at +2% strain: the number n changes", "AlN with 8 In on cation sites, in a cell of 48 formula units, as a film: the strain changes"], "method": "Plane-wave PAW DFT in our DFT code, with static nuclei, in a neutral periodic cell of 48 formula units, Al40In8N48. Structures were searched with the learned potential PET-MAD, which also proposed the steps, and relaxed on r²SCAN+rVV10's forces at the k-point (¼, ¼, ¼). Values in r²SCAN, PBEsol and LDA are each relaxed again in that functional, on its own lattice, and HSE06's are single points on the r²SCAN+rVV10 structures. Energies, gaps and charges are taken on four k-points that include Γ, after a search for lower electronic states, which also tries spin in the main method, and in the others if the gap is narrow. A gap is between the last filled and the first empty level there, a defect's included. The smooth cutoff is centred at 570 eV, or 510 eV in HSE06. The film is a bulk cell with no surfaces, whose plane is held at this strain from the same composition's stress-free wurtzite phase (positive is tensile). Its height is free. The cations are in one fixed quasi-random arrangement. Coordinations are Hoppe's effective ones, with their weighted bond lengths. The layered structure is the wurtzite's own cell, relaxed with each column's mean buckling held at zero, so it needn't be a minimum. Two cells' levels are lined up by the mean electrostatic potential at their N atoms. There is no vibrational, surface or interface energy.", "known_errors": ["The checks against measurements give mean differences, for r²SCAN+rVV10 unless another method is named. Our marks were set beforehand. A value's is in brackets, and changes between compositions or stresses have to be within 50% of their size, with 80% going the right way.", "The lattice constant a, against AlScN and GaScN films: 0.8% off on 13 values (mark 1%); the changes are 31% off; 9 of 9 go the right way. This met our marks.", "The ratio c/a, against AlScN, AlBN, GaScN and ZnMgO films: 0.9% off on 20 values (mark 1.5%); the changes are 33% off; 12 of 12 go the right way. This met our marks.", "The HSE06 gap, against AlScN, AlBN, AlYN and ZnMgO films: 12% off on 13 values (mark 10%); the changes are 39% off; 7 of 8 go the right way. This missed our marks.", "The dopant's share past which rock salt is lower than wurtzite, against where it first appears in films: 33% off on 4 values (mark 25%). This missed our marks. It's 49% against 35 to 40% in AlScN, 37% against 58% in ZnMgO, and 19% against 30% in AlCrN.", "Other dopants weren't checked, nor the effects of vacancies or strain.", "VASP's r²SCAN+rVV10 differs by 1% on 7 energies (of 339 meV per formula unit on average).", "In undoped crystals, on 33 energies (of 350 meV per formula unit on average), the differences from the RPA are 3% for r²SCAN+rVV10, 5% for r²SCAN, 9% for PBEsol, 6% for LDA and 4% for HSE06.", "A doped cell's stress-free phases are searched twice, the second time harder. So a lower form may remain.", "Another quasi-random arrangement of the dopants changed 36 energies between phases by 5% on average, and 27 meV per formula unit at most."], "energy_over_the_wurtzite_phase_meV_per_formula_unit": {"layered hexagonal (held flat)": {"r²SCAN+rVV10": 367.4, "r²SCAN": 372.6, "PBEsol": 336.0, "LDA": 344.8, "HSE06": 365.2, "methods_agree_on_the_sign": "yes"}}, "lowest_of_these": {"r²SCAN+rVV10": "wurtzite", "r²SCAN": "wurtzite", "PBEsol": "wurtzite", "LDA": "wurtzite", "HSE06": "wurtzite"}, "changes": {"from": "AlN with In on 16.7% of the cation sites, as a (0001) film at 0% biaxial strain", "the layered hexagonal (held flat) phase's energy over the wurtzite phase's, in meV per formula unit": {"r²SCAN+rVV10": -141.5, "r²SCAN": -137.2, "PBEsol": -138.0, "LDA": -144.8, "HSE06": -138.5, "methods_agree_on_the_sign": "yes"}, "the wurtzite phase's gap, in eV": {"r²SCAN+rVV10": -0.28, "r²SCAN": -0.27, "PBEsol": -0.27, "LDA": -0.27, "HSE06": -0.29, "methods_agree_on_the_sign": "yes"}, "the wurtzite phase's last filled and first empty levels, in eV": {"HSE06": [0.17, -0.12]}}, "phases": {"wurtzite": {"search": "PET-MAD relaxed 17 starts, of which 17 kept this phase, and r²SCAN+rVV10 refined 1.", "r²SCAN+rVV10": {"a_A": 3.235, "c_A": 5.039, "c_over_a": 1.557, "mean_u": 0.3864, "least_and_most_buckling_of_a_column_A": [0.34, 0.65], "volume_per_cation_site_A3": 22.84, "by_element": {"Al": {"coordination": 4.0, "bond_A": 1.919, "bader_charge_e": 2.49}, "In": {"coordination": 4.0, "bond_A": 2.135, "bader_charge_e": 1.56}, "N": {"coordination": 3.8, "bond_A": 1.937, "bader_charge_e": -2.34}}, "mean_stress_in_the_plane_GPa": 8.0}, "r²SCAN": {"a_A": 3.24, "c_A": 5.047}, "PBEsol": {"a_A": 3.242, "c_A": 5.047}, "LDA": {"a_A": 3.216, "c_A": 5.008}, "gap_eV": {"r²SCAN+rVV10": 3.14, "r²SCAN": 3.15, "PBEsol": 2.57, "LDA": 2.78, "HSE06": 3.91}}, "layered hexagonal (held flat)": {"r²SCAN+rVV10": {"a_A": 3.235, "c_A": 4.521, "c_over_a": 1.397, "mean_u": 0.5, "least_and_most_buckling_of_a_column_A": [0.0, 0.0], "volume_per_cation_site_A3": 20.49, "by_element": {"Al": {"coordination": 3.6, "bond_A": 1.866, "bader_charge_e": 2.52}, "In": {"coordination": 4.3, "bond_A": 2.091, "bader_charge_e": 1.65}, "N": {"coordination": 3.5, "bond_A": 1.887, "bader_charge_e": -2.37}}, "mean_stress_in_the_plane_GPa": -17.7}, "r²SCAN": {"a_A": 3.24, "c_A": 4.538}, "PBEsol": {"a_A": 3.242, "c_A": 4.527}, "LDA": {"a_A": 3.216, "c_A": 4.482}, "gap_eV": {"r²SCAN+rVV10": 2.82, "r²SCAN": 2.81, "PBEsol": 2.26, "LDA": 2.49, "HSE06": 3.56}, "last_filled_and_first_empty_levels'_shifts_from_the_wurtzite_phase_eV": {"HSE06": [0.99, 0.64]}}}, "r²SCAN+rVV10_structure_of_the_wurtzite_phase": {"cell_A": [[9.706, 0.0, 0.0], [0.0, 11.208, 0.0], [0.0, 0.0, 10.077]], "fractional_positions": {"Al": "0.0020 0.0006 0.9997; 0.1640 0.2480 0.9993; 0.9993 0.1628 0.2487; 0.1617 0.4107 0.2468; 0.9956 0.0007 0.5001; 0.1602 0.2500 0.4991; 0.9988 0.1660 0.7494; 0.1594 0.4109 0.7545; 0.0036 0.5022 0.9962; 0.1611 0.7527 0.0015; 0.0022 0.6711 0.2499; 0.1603 0.9208 0.2462; 0.9970 0.4999 0.5051; 0.1569 0.7554 0.5011; 0.9972 0.6676 0.7502; 0.1599 0.9208 0.7545; 0.3296 0.9997 0.0003; 0.4996 0.2500 0.0042; 0.3305 0.1696 0.2456; 0.5025 0.4067 0.2478; 0.5040 0.2460 0.4954; 0.3305 0.1634 0.7534; 0.3299 0.4941 0.0069; 0.4991 0.7517 0.9977; 0.5019 0.9233 0.2524; 0.5076 0.7545 0.5071; 0.5010 0.9200 0.7511; 0.8345 0.2506 0.9953; 0.6692 0.1629 0.2540; 0.6729 0.9989 0.5007; 0.8344 0.2487 0.5046; 0.6685 0.1648 0.7458; 0.8380 0.4172 0.7514; 0.6659 0.4999 0.9969; 0.8405 0.7497 0.9967; 0.8387 0.9185 0.2537; 0.6733 0.4998 0.5073; 0.8358 0.7498 0.5050; 0.6741 0.6711 0.7518; 0.8384 0.9160 0.7466", "In": "0.3305 0.0017 0.4964; 0.5028 0.4085 0.7501; 0.3306 0.6700 0.2442; 0.3305 0.4962 0.4898; 0.3291 0.6718 0.7505; 0.6690 0.0005 0.9975; 0.8380 0.4135 0.2484; 0.6697 0.6706 0.2493", "N": "0.9985 0.0025 0.1897; 0.1615 0.2470 0.1888; 0.9970 0.1648 0.4413; 0.1434 0.4083 0.4343; 0.9991 0.0036 0.6902; 0.1645 0.2469 0.6919; 0.9996 0.1656 0.9394; 0.1648 0.4129 0.9443; 0.0164 0.5109 0.1841; 0.1502 0.7620 0.1873; 0.9980 0.6642 0.4421; 0.1471 0.9130 0.4339; 0.0015 0.5007 0.6957; 0.1461 0.7626 0.6892; 0.0023 0.6655 0.9386; 0.1650 0.9179 0.9444; 0.3315 0.0027 0.1952; 0.5030 0.2421 0.1935; 0.3306 0.1856 0.4336; 0.5214 0.4088 0.4393; 0.3294 0.9980 0.7085; 0.4983 0.2279 0.6829; 0.3329 0.1676 0.9450; 0.4974 0.4157 0.9602; 0.3325 0.4803 0.1980; 0.5017 0.7709 0.1811; 0.3331 0.6874 0.4597; 0.5168 0.9124 0.4402; 0.3157 0.4901 0.6990; 0.5170 0.7592 0.6941; 0.3299 0.6637 0.9666; 0.4843 0.9116 0.9368; 0.6706 0.9996 0.2093; 0.8335 0.2322 0.1842; 0.6712 0.1647 0.4444; 0.8344 0.4150 0.4609; 0.6708 0.9992 0.6945; 0.8341 0.2503 0.6943; 0.6653 0.1836 0.9333; 0.8362 0.4181 0.9438; 0.6529 0.4927 0.1817; 0.8503 0.7599 0.1855; 0.6692 0.6653 0.4610; 0.8351 0.9141 0.4452; 0.6822 0.5078 0.6953; 0.8365 0.7514 0.6936; 0.6687 0.6684 0.9437; 0.8511 0.9097 0.9340"}}, "run_times": ["one phase's search with PET-MAD, and its r²SCAN+rVV10 relaxations in our DFT code (96 atoms): 136 s on 4 vCPUs (AMD EPYC).", "one phase's search with PET-MAD, and its r²SCAN+rVV10 relaxations in our DFT code (96 atoms): 100 s on 8 vCPUs (AMD EPYC).", "one phase's r²SCAN+rVV10 relaxations in our DFT code as a clamped film, with starts and steps from PET-MAD (96 atoms): 84 s on 8 vCPUs (AMD EPYC).", "one route's r²SCAN+rVV10 relaxations and elastic bands in our DFT code, with starts and steps from PET-MAD (96 atoms): 508 s on 8 vCPUs (AMD EPYC).", "r²SCAN+rVV10 single points in our DFT code, with a search for lower electronic states and Bader charges (96 atoms): 285 s on 8 vCPUs (Intel Xeon).", "the phases, bands and saddle relaxed again in r²SCAN, in our DFT code, with steps from PET-MAD (96 atoms): 683 s on 8 vCPUs (Intel Xeon).", "r²SCAN single points in our DFT code, with a search for lower electronic states (96 atoms): 80 s on 8 vCPUs (Intel Xeon).", "the phases, bands and saddle relaxed again in PBEsol, in our DFT code, with steps from PET-MAD (96 atoms): 311 s on 8 vCPUs (Intel Xeon).", "PBEsol single points in our DFT code, with a search for lower electronic states (96 atoms): 111 s on 8 vCPUs (Intel Xeon).", "the phases, bands and saddle relaxed again in LDA, in our DFT code, with steps from PET-MAD (96 atoms): 743 s on 8 vCPUs (Intel Xeon).", "LDA single points in our DFT code, with a search for lower electronic states (96 atoms): 51 s on 8 vCPUs (Intel Xeon).", "HSE06 single points in our DFT code, with a search for lower electronic states (96 atoms): 1,245 s on 16 vCPUs (Intel Xeon)."]}